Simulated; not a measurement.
{"property": "capture of carriers at a defect's level", "host": "wurtzite AlN", "formula": "AlN", "space_group": "P6_3mc", "defect": "Ga on a site of Al next to a vacancy of N", "symbol": "Ga_Al–v_N", "level": "(-1/-2)", "series": ["Capture at the levels of Ga_Al–v_N in wurtzite AlN", "Capture at the (-1/-2) level of Ga_Al in wurtzite AlN, alone and with a neighbouring defect", "Capture at the (-1/-2) level of v_N in wurtzite AlN, alone and with a neighbouring defect"], "method": "Every value is calculated by DFT, and not measured, in our plane-wave PAW DFT code. Each is under its method's name: the screened hybrid HSE06; DD-r²SCAN, which is r²SCAN with a share of 1/ε∞ = 0.236 of unscreened exact exchange; the middle-range hybrid HISS; or plain r²SCAN, whose gap is too narrow. The cell has 160 sites, on r²SCAN's lattice, with one mean-value k-point and smooth cutoffs centred on 480 eV (HSE06 and HISS) and 510 eV (DD-r²SCAN and r²SCAN). Each charge's start came from a search of many sites, shapes and spins in r²SCAN and HSE06, on an earlier build. HSE06 relaxed those starts. To find two states that a downhill path joins, one charge's structure is then given the other charge and relaxed. Each method relaxed both states at those spins, and followed each along the line through the minima, with closed shells kept unpolarised. Lower electronic states were searched for at both minima's structures, and not at the other points. The points take a looser SCF tolerance than the default, which moved a test's energy by under 0.2 meV. Where the carrier leaves its orbital on the defect, the difference of the two curves is extended as a straight line. Levels have Kumagai and Oba's correction (Phys. Rev. B 89, 195205), and count from that method's own band edges. The ions beyond the cell are added, as a second vibration that a point charge displaces, to the relaxation energies, Huang–Rhys factors, light, barriers and cross-sections. Cross-sections follow Alkauskas, Yan and Van de Walle (Phys. Rev. B 90, 075202), on each method's anharmonic curves. All take HSE06's electron–phonon coupling with the bands within 26 meV of the edge, uncorrected for the cell's charge, and a point charge's Sommerfeld factor at HSE06's harmonic mean mass. That analysis is by our own code. There is no spin–orbit coupling, dispersion term, vibrational entropy or narrowing of the gap by vibrations.", "lab_check": {"result": "This kind missed most of the marks that were set before it was compared with measurements. Only its levels passed. The figures are HSE06's, mostly for Si, Ge and GaN, and no gate oxide or silicon nitride was checked.", "levels": "Passed in HSE06 and DD-r²SCAN, and missed in the other two. 55 of 57 were found, and missed by 0.13 eV on average (10% of the gap), and by up to 0.67. DD-r²SCAN's missed by 0.13, HISS's by 0.18 and r²SCAN's by 0.28. Differences within a host missed by 0.14 eV, which is 90% of their mean size, though those over 0.2 eV had the right sign in 93% of pairs. The only three in oxides (Ga₂O₃ and ZnO) were all about 0.4 eV too shallow (34 to 71% of their depth). HSE06's gaps of GaN and AlN are 8% too narrow, and the other hybrids' 5 to 16% too wide. Oxides' gaps may be further off.", "relaxation_energies": "Missed. 20 were too large by 0.17 eV on average (53% of the measured mean), as an offset and not a factor, and the other hybrids' were larger still. In GaN about 0.07 eV of that comes from how the measured ones are defined. Changes within a host were good to 28%, and those over 0.1 eV had the right sign in 96% of pairs. Ten phonon energies were 37% too low, largely as they leave out the ions beyond the cell.", "light": "Missed. All 16 energies were too low, by 0.45 eV on average (17%; DD-r²SCAN's missed by 12% and HISS's by 11%) and by up to 1.3 in ZnO, though changes over 0.2 eV within a host all had the right sign. Ten widths in GaN were within 11% on average, but their order was unreliable.", "cross_sections": "Missed badly. 30 of 44 got a value. The 16 that release under three times their relaxation energy were off by a median factor of 10, and by up to 10⁵. The other 14 were off by a median factor of about 6,000, and by up to 10¹⁰ or more, nearly all too low, as were all 7 at attractive centres.", "barriers": "Missed. The cross-sections' own had a value for only 11, which missed by 0.02 eV on average, or as much as their size. Of the 16 classical barriers on the curves, 8 were under 0.1 eV, and the rest were 0.12 to 2.3 eV. So a high barrier or a small cross-section here doesn't show that the real capture is slow."}, "known_error": "A random sample, of 69 levels of 25 defects, was repeated in HSE06 in a cell about twice as large, at one k-point. In gaps over 2 eV the levels moved by 0.3% of the gap on average, the relaxation energies by 1.5% of their mean and the barriers by 5% of theirs. In narrower gaps those were 1.3%, 7% and 27%, the last mostly in a few cases. Cross-sections typically moved under twofold, but at worst by over 10⁵ (in Ge). By the later, fuller set of those repeats, about one in nine distances between the minima, and one in seven Huang–Rhys factors, moved by 10% or more. Searching 26 crossings in all coordinates changed their barriers by about 20% of their mean, and lowered 5 by over 0.1 eV. In a small cell, VASP's HSE06 repeated 172 sums of the two relaxation energies to 0.3% of their mean in the wider gaps, and to 0.5% in the narrower. In one more it ended in another electronic state, and was 55% higher. A barrier that rests on an extended curve is rough. Searching 61 defects again, with three times the random moves, found a lower state at 7 of their 183 stable charges (4%).", "definitions": "Q is the mass-weighted distance along the straight line from the higher charge's minimum (x = 0) to the lower's (x = 1). A charge's relaxation energy is its energy at the other's structure above its own minimum. Its phonon energy is from the cell's curvature along Q about that minimum, and its Huang–Rhys factor counts the phonons in its relaxation. A barrier on the curves is the least classical energy at which the two states meet, with the carrier at its band's edge. Tunnelling or a crossing off the line can make a real activation energy far lower, and a repulsive centre's field adds to it. Marcus's is (released − λ)²/4λ, for the mean relaxation energy λ, where the two are within twofold. A capture is inverted if it releases more than the final charge's relaxation energy. Light's energies are vertical ones, between the level and that band's edge. They're given where they lie in the gap and both charges keep the carrier on the defect, and don't show that it glows. A width is at half height, for a Gaussian. It takes one vibration along the line for all those in the cell, and so is narrower than they would give wherever soft and stiff ones both take part. A cross-section is for direct capture by many phonons alone, into one final structure, and is the coefficient over √(3kT/m), with the density-of-states mass. It leaves out capture through excited or hydrogen-like states, other vibrations, Auger capture and light, so a real one can be far larger. The carrier is taken to be in its band, though many oxides trap holes by themselves. A host's atom between the sites, with an empty site beside it, has sometimes just swung aside by about 1 Å, with its bonds whole. A small v is a vacancy.", "notes_with_values_in_HSE06_unless_they_name_another_method": ["Some of these results are doubtful; see the notes after them."], "band_gap_eV": {"HSE06": 5.59, "DD-r²SCAN": 6.65, "HISS": 6.62, "r²SCAN": 4.91}, "level_above_valence_band_eV": {"HSE06": 5.17, "DD-r²SCAN": 5.63, "HISS": 5.75, "r²SCAN": 4.5}, "distance_between_the_minima_u½Å": {"HSE06": 2.58, "DD-r²SCAN": 2.5, "HISS": 2.63, "r²SCAN": 2.37}, "longest_move_of_an_atom_Å": {"HSE06": 0.22, "DD-r²SCAN": 0.21, "HISS": 0.23, "r²SCAN": 0.18}, "part_of_each_relaxation_energy_from_ions_beyond_the_cell_eV": 0.2, "states": [{"charge": -1, "net_spin_μB": 0, "structure_in_HSE06": "One Ga lies on a 4-fold site of Al, with 3 N at 2.00 to 2.04 Å. A 4-fold site of N is empty, 1.79 Å from the Ga.", "relaxation_energy_eV": {"HSE06": 0.82, "DD-r²SCAN": 0.84, "HISS": 0.9, "r²SCAN": 0.78}, "phonon_energy_meV": {"HSE06": 28, "DD-r²SCAN": 30, "HISS": 30, "r²SCAN": 30}, "Huang_Rhys_factor": {"HSE06": 23.0, "DD-r²SCAN": 23.0, "HISS": 25.0, "r²SCAN": 21.0}}, {"charge": -2, "net_spin_μB": 1, "structure_in_HSE06": "One Ga lies on a 4-fold site of Al, with 3 N at 2.03 to 2.06 Å. A 4-fold site of N is empty, 1.75 Å from the Ga.", "relaxation_energy_eV": {"HSE06": 0.88, "DD-r²SCAN": 1.01, "HISS": 1.0, "r²SCAN": 0.9}, "phonon_energy_meV": {"HSE06": 35, "DD-r²SCAN": 35, "HISS": 36, "r²SCAN": 35}, "Huang_Rhys_factor": {"HSE06": 22.0, "DD-r²SCAN": 25.0, "HISS": 24.0, "r²SCAN": 22.0}}], "electron_capture": {"reaction": "Ga_Al–v_N(-1) + e⁻ → Ga_Al–v_N(-2)", "centre": "repulsive", "energy_released_eV": {"HSE06": 0.42, "DD-r²SCAN": 1.02, "HISS": 0.86, "r²SCAN": 0.41}, "barrier_rests_on_an_extended_curve_in": "HISS", "barrier_on_the_curves_eV": {"HSE06": 0.07, "DD-r²SCAN": 0.0, "HISS": 0.01, "r²SCAN": 0.06}, "Marcus's_barrier_eV": {"HSE06": 0.05, "DD-r²SCAN": 0.0, "HISS": 0.0, "r²SCAN": 0.06}, "absorbed_light_that_frees_the_carrier_eV": {"HSE06": 1.24, "DD-r²SCAN": 1.86, "HISS": 1.76, "r²SCAN": 1.19}, "doubts_on_the_cross_section": "The coupling along the line is very weak, as it is where symmetry forbids it, so other vibrations, or a band just past the edge, may carry the capture.", "direct_multiphonon_cross_section_at_300_K_cm²": {"HSE06": 2.5e-20, "DD-r²SCAN": 3.4e-19, "HISS": 2.6e-19, "r²SCAN": 2.5e-20}, "its_range_among_the_hybrids_in_decades": 1.1, "in_HSE06": {"coupling_eV_per_u½Å": 0.0025, "coupling_taken_at": "Ga_Al–v_N(-2)", "Sommerfeld_factor_at_300_K": 0.0077, "coefficient_at_300_K_cm³_per_s": 5.2e-13, "cross_section_cm²": {"150 K": 2.7e-21, "450 K": 6.8e-20}, "its_activation_energy_near_300_K_eV": 0.07}}, "hole_capture": {"reaction": "Ga_Al–v_N(-2) + h⁺ → Ga_Al–v_N(-1)", "centre": "attractive", "energy_released_eV": {"HSE06": 5.17, "DD-r²SCAN": 5.63, "HISS": 5.75, "r²SCAN": 4.5}, "barrier_rests_on_an_extended_curve_in": "HSE06 and HISS", "barrier_on_the_curves_eV": {"HSE06": "over 2.5", "DD-r²SCAN": "over 2.5", "HISS": "over 2.5", "r²SCAN": "over 2.5"}, "Marcus's_barrier_eV": {"HSE06": "over 2.5", "DD-r²SCAN": "over 2.5", "HISS": "over 2.5", "r²SCAN": "over 2.5"}, "emitted_light_eV": {"HSE06": 4.35, "DD-r²SCAN": 4.79, "HISS": 4.85, "r²SCAN": 3.72}, "its_width_at_0_K_eV": {"HSE06": 0.47, "DD-r²SCAN": 0.47, "HISS": 0.48, "r²SCAN": 0.46}, "absorbed_light_that_frees_the_carrier_eV": {"DD-r²SCAN": 6.64}, "doubts_on_the_cross_section": "In HSE06 the capture releases over three times its relaxation energy, where one vibration gives far too little, and other routes usually take over. The coupling along the line is very weak, as it is where symmetry forbids it, so other vibrations, or a band just past the edge, may carry the capture. An attractive centre often captures much faster through its hydrogen-like states.", "direct_multiphonon_cross_section_at_300_K_cm²": {"HSE06": "under 1e-24", "DD-r²SCAN": "under 1e-24", "HISS": "under 1e-24", "r²SCAN": "under 1e-24"}, "in_HSE06": {"coupling_eV_per_u½Å": 0.0005, "coupling_taken_at": "Ga_Al–v_N(-2)", "Sommerfeld_factor_at_300_K": 32.0}}, "agreement_between_methods": {"the_level_lies": {"in the gap's upper half": "HSE06, DD-r²SCAN, HISS and r²SCAN"}, "the_lower_barrier_on_the_curves_is": {"the electron's": "HSE06, DD-r²SCAN, HISS and r²SCAN"}, "the_electron's_capture_is": {"not inverted": "HSE06, HISS and r²SCAN", "inverted": "DD-r²SCAN"}, "the_hole's_capture_is": {"inverted": "HSE06, DD-r²SCAN, HISS and r²SCAN"}, "range_of_λ_among_the_hybrids_as_percent_of_its_mean": 11}, "atoms_in_HSE06": {"orbital_that_takes_the_carrier": "By Löwdin's projections at x = 0.5 and one k-point, which can make like atoms differ, it has 20% on Al2 (mostly p), 20% on Al3 (mostly p), 16% on Al1 (mostly p), 6% on Ga1 (mostly p) and 5% on N5 (mostly p), and 4% on the half of the atoms that is furthest from the defect.", "bonds_and_near_distances_that_change_most_Å_from_-1_to_-2": ["Al1–Al3 2.979 → 2.715", "Al2–Al1 2.977 → 2.718", "Al2–Al3 2.842 → 2.996", "N6–Al1 1.911 → 2.013", "N7–Al1 1.911 → 2.007", "N8–Al2 1.907 → 1.962", "N9–Al3 1.909 → 1.963", "Al4–N5 1.907 → 1.856", "N4–Al5 1.908 → 1.857"], "shortest_distances_between_a_vacancy's_neighbours_Å": ["Al–Ga 2.71 → 2.74 (3.07 in the perfect crystal)", "Al–Al 2.98 → 2.71 (3.11 in the perfect crystal)", "Al–Al 2.98 → 2.72 (3.11 in the perfect crystal)", "Al–Al 2.84 → 3.00 (3.11 in the perfect crystal)", "Al–Ga 3.08 → 2.96 (3.07 in the perfect crystal)", "Al–Ga 3.09 → 2.96 (3.07 in the perfect crystal)"], "columns": "atom | place at x = 0, in Å from the defect's middle | move to x = 1, in Å | moments at x = 0 and 1, in μB | Bader charges likewise", "nearest_atoms": ["Ga1 | -0.08 0.05 -0.89 | 0.10 -0.06 0.04 | 0.00 0.06 | 0.52 0.52", "Al1 | -1.38 0.79 1.37 | 0.15 -0.09 0.12 | 0.00 0.20 | 2.29 2.19", "Al2 | 1.59 0.72 1.61 | -0.10 0.15 -0.05 | 0.00 0.15 | 1.75 1.49", "Al3 | 0.17 -1.74 1.61 | -0.18 0.02 -0.05 | 0.00 0.15 | 1.74 1.48", "N1 | -1.64 0.94 -1.76 | 0.07 -0.04 0.05 | 0.00 -0.01 | -2.32 -2.33", "N2 | 1.64 0.86 -1.63 | 0.04 0.03 -0.04 | 0.00 0.02 | -2.31 -2.33", "N3 | 0.08 -1.85 -1.62 | -0.01 -0.06 -0.05 | 0.00 0.02 | -2.31 -2.33", "N4 | -1.41 -2.67 0.93 | -0.08 -0.11 -0.03 | 0.00 0.05 | -2.48 -2.51", "N5 | 1.60 2.56 0.93 | 0.06 0.12 -0.03 | 0.00 0.05 | -2.48 -2.51", "N6 | -3.02 -0.05 0.88 | 0.03 0.01 0.01 | 0.00 0.03 | -2.49 -2.49", "N7 | -1.47 2.64 0.89 | 0.01 -0.03 0.01 | 0.00 0.03 | -2.49 -2.49", "N8 | 3.18 -0.05 0.90 | -0.07 0.03 0.01 | 0.00 0.00 | -2.49 -2.48", "N9 | 1.63 -2.73 0.89 | -0.06 0.05 0.01 | 0.00 0.00 | -2.49 -2.48", "Al4 | 3.16 3.50 1.49 | 0.03 0.05 -0.01 | 0.00 0.01 | 2.48 2.48", "Al5 | -1.46 -4.49 1.49 | -0.03 -0.05 0.00 | 0.00 0.01 | 2.48 2.48"]}, "curves_in_HSE06": {"columns": "x | Q in u½Å | the cell's energy in eV above its own minimum, of Ga_Al–v_N(-1) | of Ga_Al–v_N(-2). Brackets mark a point that the curve leaves out, as one charge's electrons are changing their state there or before it, and a dash one that wasn't obtained.", "points": ["-1.70 | -4.38 | 2.603 | –", "-1.28 | -3.31 | 1.413 | –", "-0.89 | -2.29 | 0.630 | (1.917)", "-0.49 | -1.26 | 0.173 | (1.217)", "0.00 | 0.00 | 0.000 | (0.685)", "0.25 | 0.65 | 0.038 | 0.439", "0.50 | 1.29 | 0.148 | 0.208", "0.75 | 1.94 | 0.335 | 0.056", "1.00 | 2.58 | 0.619 | 0.000", "1.40 | 3.63 | 1.340 | 0.174", "1.74 | 4.49 | 2.234 | 0.625", "2.07 | 5.36 | 3.437 | 1.416", "2.42 | 6.26 | (4.988) | 2.609"]}, "host_crystal": {"primitive_cell_Å": ["3.1071 0.0000 0.0000", "-1.5536 2.6908 0.0000", "0.0000 0.0000 4.9789"], "supercell_matrix": [[-4, 0, 0], [1, -2, 2], [2, 5, 0]], "nearest_image_Å": 12.4, "means_over_directions_in_r²SCAN": {"optical_permittivity": 4.24, "static_permittivity": 8.23, "mean_longitudinal_optical_phonon_meV": 113}, "masses_of_one_band_and_valley_in_HSE06": {"electron": {"density_of_states": 0.3, "harmonic_mean": 0.3}, "hole": {"density_of_states": 1.6, "harmonic_mean": 0.64}}}, "notes_on_the_results": {"notes_with_values_in_HSE06_unless_they_name_another_method": ["This Ga_Al–v_N(-1) lies 0.02 eV above the lowest that was found at that charge. The level between the two charges' lowest states is at 5.19 eV from the valence band's edge.", "At the other charge's structure Ga_Al–v_N(-1) has a lower electronic state than the one whose values are given: by 0.07 eV in HSE06 (net spin 0 μB), 0.18 eV in DD-r²SCAN (net spin 0 μB), 0.10 eV in HISS (net spin 0 μB) and 0.15 eV in r²SCAN (net spin 0 μB).", "In HSE06 and HISS the carrier changes its orbital on the defect between the minima. The curves keep to one orbital, so barriers beyond that change are less sure."]}, "run_times": ["HSE06 relaxation and search for lower electronic states in our DFT code, 3 runs (159 atoms): 18 to 26 s each on one H100.", "HSE06 in our DFT code: both charges' relaxations, the points of both curves, and the searches for lower electronic states (159 atoms): 129 s on one H100.", "HSE06 relaxation of the perfect supercell, and band edges in the primitive cell, in our DFT code (160 atoms): 16 s on one H200.", "HSE06 electron–phonon couplings with the band edges in our DFT code (159 atoms): 93 s on one H100.", "DD-r²SCAN in our DFT code: both charges' relaxations, the points of both curves, and the searches for lower electronic states (159 atoms): 249 s on one H100.", "DD-r²SCAN relaxation of the perfect supercell, and band edges in the primitive cell, in our DFT code (160 atoms): 17 s on one H200.", "HISS in our DFT code: both charges' relaxations, the points of both curves, and the searches for lower electronic states (159 atoms): 187 s on one H100.", "HISS relaxation of the perfect supercell, and band edges in the primitive cell, in our DFT code (160 atoms): 34 s on one H200.", "r²SCAN in our DFT code: both charges' relaxations, the points of both curves, and the searches for lower electronic states (159 atoms): 557 s on 32 vCPUs (Intel Xeon 6975P-C).", "r²SCAN relaxation of the perfect supercell, and band edges in the primitive cell, in our DFT code (160 atoms): 12 s on one H200."]}